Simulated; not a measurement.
{"material": "amorphous Zn₆₁Hf₂₄Mg₁₅ oxide", "family": "amorphous oxide semiconductors", "design": {"base": "Zn", "second": "Hf", "second_percent": 24, "third": "Mg", "third_percent": 15, "fourth": null, "fourth_percent": 0}, "nominal_atomic_percent": {"Hf": 10.71, "Mg": 6.7, "O": 55.36, "Zn": 27.23}, "method": "One cell of this glass, which learned potentials quenched from the melt and DFT then relaxed. One cell's values scatter about the glass's. Springs kept the hot anions from pairing. So fast a quench leaves more disorder than a real glass has, and the composition may really crystallise or unmix. VASP then calculated the cells in r²SCAN+rVV10 at one k-point, without spin. A cell counts as relaxed if no force is over 0.15 eV/Å. A learned potential proposes how the ions follow a strain or a field, and directions in which it slides are pinned. That can leave one cell's modulus a fifth too high. The moduli are Voigt's averages, an upper bound. Neighbours are counted within 1.32 times the cation's usual distance to its three nearest anions, and their means are over the cations. The mean bond length averages each kind of bond's median. The formation energy is from the elements' crystals and molecules, whose runs had their own cutoff and k-meshes, with no correction. The electrons' responses are plain r²SCAN's. The spectrum is of independent electrons on a finer mesh, with the empty bands raised by HSE06's shift. Tauc's line is fitted where α is 30,000 to 200,000 per cm, and no gap is given where it ends well below the cells' lowest transitions. The index is at 633 nm, from ε∞ in a finite field, with that spectrum's dispersion.", "check_against_measurements": {"summary": "Against measurements on dense films and bulk glasses of oxides and oxynitrides, this method's mean error, and its root-mean-square error in a change, were: density 1% low and 5% (45 cases); Young's modulus 18% low and 21% (29 cases); index 1% high and 3% (34 cases); dielectric constant κ 3% low and 37% (76 cases); Tauc gap 13% low and 23% (31 cases, and 1 with no value). Over amorphous materials of all sorts, they were 1% high and 2% for 50 bond lengths, and 1% high and 13% for 53 coordination numbers. No formation energy or thermal conductivity was compared.", "properties": {"density": {"bar": "met", "least_change_taken_as_resolved": "12%"}, "Young's modulus": {"bar": "missed, with an error in a change of 21% (23% among films), against a bar of 11% and 64% for predicting no change", "least_change_taken_as_resolved": "26%"}, "refractive index": {"bar": "missed, with an error in a change of 4.1% among films, against a bar of 3.5% and 19% for predicting no change", "least_change_taken_as_resolved": "7%"}, "dielectric constant κ": {"bar": "missed, with an error in a change of 37% (45% among films), against a bar of 15% and 90% for predicting no change", "least_change_taken_as_resolved": "57%"}, "mean bond length": {"bar": "missed, with an error in a change of 2.7% among films, against a bar of 2% and 22% for predicting no change", "least_change_taken_as_resolved": "4%"}, "mean coordination number": {"bar": "missed, with an error in a change of 13% (15% among films), against a bar of 10% and 69% for predicting no change", "least_change_taken_as_resolved": "17%"}}}, "atoms_in_the_cell": {"Hf": 10, "Mg": 7, "O": 54, "Zn": 27}, "density_g_per_cm3": 6.398, "youngs_modulus_gpa": 99.269, "mean_coordination": 4.636, "mean_bond_length_angstrom": 2.017, "formation_energy_ev_per_atom": -2.386, "bulk_modulus_gpa": 96.269, "shear_modulus_gpa": 37.372, "failures": [], "structure_from_the_learned_potential": {"cubic_cell_side_angstrom": 10.651, "positions_angstrom": {"Hf": [[3.855, 2.556, 5.481], [5.066, 7.585, 5.674], [8.329, 7.539, 4.174], [2.979, 8.613, 0.349], [10.581, 6.92, 7.017], [8.207, 10.538, 2.998], [7.6, 4.912, 9.764], [3.538, 3.112, 2.402], [5.736, 7.683, 9.322], [0.024, 6.408, 10.165]], "Mg": [[1.732, 3.69, 8.285], [2.921, 7.349, 7.888], [10.006, 0.061, 5.524], [8.33, 7.016, 1.337], [7.654, 1.879, 5.199], [3.218, 5.271, 10.377], [5.987, 5.143, 1.805]], "O": [[7.867, 3.855, 5.363], [5.21, 6.219, 4.161], [3.748, 7.047, 9.7], [1.306, 4.814, 10.143], [3.936, 7.951, 1.968], [1.29, 10.448, 4.503], [1.357, 2.093, 9.566], [7.009, 7.971, 5.719], [1.041, 7.47, 8.771], [9.557, 8.645, 7.42], [4.114, 8.942, 4.651], [9.059, 0.58, 9.353], [1.621, 2.438, 2.135], [9.263, 1.398, 4.089], [8.081, 0.599, 6.607], [5.371, 3.537, 6.21], [1.656, 8.134, 6.497], [7.247, 0.684, 1.193], [8.996, 9.39, 4.488], [1.283, 5.286, 6.839], [9.854, 7.358, 2.7], [4.04, 0.624, 6.298], [9.468, 8.077, 0.015], [7.725, 3.363, 8.553], [6.377, 3.819, 0.274], [6.535, 6.671, 0.41], [3.148, 4.039, 4.254], [3.71, 1.455, 3.719], [5.647, 3.463, 2.961], [6.599, 0.683, 4.017], [3.853, 4.971, 1.552], [7.122, 9.109, 8.885], [2.203, 10.256, 1.228], [5.098, 9.179, 0.03], [4.125, 2.024, 0.756], [4.761, 8.482, 7.606], [6.372, 5.932, 8.465], [9.623, 2.816, 1.216], [7.643, 5.832, 3.004], [0.043, 4.206, 3.954], [5.664, 1.086, 8.913], [3.98, 6.171, 6.667], [10.348, 3.109, 7.324], [0.514, 0.241, 7.131], [9.868, 10.462, 1.824], [3.768, 4.013, 8.935], [2.074, 6.797, 4.04], [2.777, 9.909, 9.196], [1.365, 7.462, 0.795], [9.078, 5.445, 0.35], [9.474, 5.823, 8.387], [9.61, 6.444, 5.293], [7.392, 8.614, 2.543], [2.189, 2.658, 6.49]], "Zn": [[8.771, 4.154, 7.11], [6.423, 10.545, 10.265], [0.596, 3.68, 5.742], [8.817, 4.61, 3.887], [2.08, 0.587, 6.151], [0.017, 8.772, 1.52], [4.993, 4.778, 7.652], [9.075, 9.255, 9.247], [9.202, 1.129, 0.508], [4.9, 10.648, 4.451], [0.379, 6.125, 3.538], [2.614, 5.516, 5.447], [10.493, 1.527, 8.4], [7.773, 9.36, 6.894], [5.74, 8.317, 1.738], [2.589, 0.944, 10.486], [4.392, 10.421, 8.049], [3.593, 6.353, 2.934], [6.094, 4.535, 4.634], [1.163, 9.384, 8.067], [6.302, 2.262, 1.615], [0.634, 3.197, 0.381], [7.55, 1.458, 8.244], [1.917, 0.539, 2.859], [10.409, 2.474, 2.946], [4.964, 2.728, 9.755], [2.11, 8.678, 4.693]]}}, "structure_relaxed_by_dft": {"cubic_cell_side_angstrom": 10.597, "positions_angstrom": {"Hf": [[3.848, 2.526, 5.442], [5.016, 7.544, 5.627], [8.282, 7.48, 4.161], [2.958, 8.555, 0.332], [10.521, 6.892, 6.982], [8.176, 10.49, 3.002], [7.597, 4.917, 9.72], [3.533, 3.078, 2.368], [5.699, 7.636, 9.263], [0.038, 6.387, 10.149]], "Mg": [[1.712, 3.666, 8.243], [2.887, 7.255, 7.825], [9.921, 0.063, 5.538], [8.301, 7.02, 1.338], [7.583, 1.907, 5.188], [3.209, 5.226, 10.308], [5.965, 5.128, 1.802]], "O": [[7.854, 3.873, 5.316], [5.197, 6.193, 4.103], [3.721, 6.995, 9.635], [1.304, 4.789, 10.072], [3.906, 7.914, 1.957], [1.241, 10.405, 4.487], [1.318, 2.089, 9.53], [6.96, 7.898, 5.696], [1.042, 7.456, 8.748], [9.491, 8.6, 7.362], [4.062, 8.894, 4.6], [8.98, 0.584, 9.312], [1.61, 2.432, 2.094], [9.202, 1.411, 4.106], [8.036, 0.602, 6.566], [5.403, 3.455, 6.168], [1.64, 8.094, 6.464], [7.224, 0.657, 1.196], [8.937, 9.332, 4.494], [1.291, 5.273, 6.848], [9.816, 7.359, 2.694], [4.02, 0.614, 6.264], [9.441, 8.073, 0.033], [7.68, 3.361, 8.509], [6.364, 3.804, 0.277], [6.523, 6.637, 0.392], [3.144, 4.011, 4.216], [3.671, 1.428, 3.681], [5.628, 3.436, 2.955], [6.564, 0.698, 3.996], [3.852, 4.931, 1.523], [7.07, 9.066, 8.827], [2.107, 10.166, 1.214], [5.058, 9.126, 0.029], [4.111, 1.971, 0.745], [4.714, 8.42, 7.548], [6.358, 5.906, 8.402], [9.525, 2.832, 1.244], [7.612, 5.8, 2.974], [0.078, 4.171, 3.911], [5.637, 1.083, 8.863], [3.977, 6.1, 6.615], [10.287, 3.123, 7.303], [0.502, 0.241, 7.119], [9.862, 10.471, 1.86], [3.746, 3.977, 8.872], [2.058, 6.755, 4.025], [2.78, 9.87, 9.161], [1.381, 7.362, 0.838], [9.057, 5.431, 0.399], [9.404, 5.805, 8.371], [9.579, 6.388, 5.26], [7.375, 8.57, 2.524], [2.176, 2.647, 6.449]], "Zn": [[8.716, 4.185, 7.071], [6.384, 10.492, 10.22], [0.576, 3.658, 5.708], [8.8, 4.552, 3.797], [2.058, 0.581, 6.126], [0.066, 8.773, 1.527], [5.009, 4.712, 7.599], [9.029, 9.211, 9.187], [9.166, 1.136, 0.506], [4.877, 10.576, 4.4], [0.382, 6.086, 3.482], [2.591, 5.459, 5.416], [10.409, 1.533, 8.368], [7.695, 9.313, 6.853], [5.706, 8.289, 1.749], [2.55, 0.936, 10.432], [4.381, 10.361, 7.998], [3.549, 6.304, 2.9], [6.085, 4.53, 4.612], [1.169, 9.343, 8.051], [6.326, 2.26, 1.613], [0.598, 3.208, 0.394], [7.492, 1.468, 8.194], [1.879, 0.524, 2.84], [10.374, 2.412, 2.941], [4.957, 2.72, 9.714], [2.061, 8.638, 4.645]]}}, "run_times": ["melt and quench on the learned potential PET-MAD-S 1.6 (with VASP's single points, to correct its pressure), 6 runs (98 to 103 atoms): 2,176 to 4,044 s each on 16 vCPUs (AMD EPYC, Intel Xeon).", "r²SCAN+rVV10 relaxation in VASP, 6 runs (98 to 103 atoms): 553 to 2,120 s each on 16 vCPUs (AMD EPYC, Intel Xeon).", "r²SCAN response to a field in VASP, 4 runs (99 to 103 atoms): 1,859 to 2,224 s each on 16 vCPUs (AMD EPYC).", "r²SCAN+rVV10 force constants in VASP, 4 runs (99 to 103 atoms): 1,534 to 2,484 s each on 16 vCPUs (AMD EPYC, Intel Xeon).", "r²SCAN+rVV10 elastic constants in VASP, 6 runs (98 to 103 atoms): 1,840 to 3,069 s each on 16 vCPUs (AMD EPYC, Intel Xeon).", "HSE06 levels in VASP, 4 runs (99 to 103 atoms): 292 to 452 s each on 16 vCPUs (AMD EPYC, Intel Xeon).", "r²SCAN optical spectrum in VASP, 4 runs (99 to 103 atoms): 1,165 to 3,802 s each on 16 vCPUs (AMD EPYC, Intel Xeon)."]}